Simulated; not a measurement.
{"formula": "BeO", "space_group": "F-43m", "property": "Seebeck coefficient against doping and temperature", "of": {"carriers": "electrons"}, "method": {"name": "Boltzmann equation at a constant relaxation time, on r²SCAN's bands with spin–orbit coupling", "program": "The DFT code and BoltzTraP2 26.3.1", "known_error": "In our only tests with gaps over 1 eV in r²SCAN, on three oxides and TiCoSb, whose gaps reach 2.2 eV, it fell short of all 14 measured coefficients, typically by a third."}, "notes": ["BoltzTraP2 interpolated the bands from 208 k-points that symmetry leaves distinct, and misses further points near the edges by about 1 meV.", "Each mass is that of one parabolic band with as many electrons and the same conductivity or Seebeck coefficient.", "While one sign of carrier conducts, the coefficient depends on how the relaxation time changes with energy, and not on its length. The second set of values has scattering in proportion to the density of states, which in doped crystals missed measurements by more, nearly always falling short, and sometimes had the wrong sign.", "The highest power factor is sought among the dopings of 10¹⁷ to 10²¹ per cm³ that give the coefficient the carriers' own sign, and leave the Fermi level within 0.5 eV of the gap.", "Doping only moves the Fermi level in the static crystal's bands, which is crude at 10²¹ per cm³. Phonon drag and polarons are left out, and whether the crystal can be so doped or so heated isn't calculated.", "The remaining notes are on the crystal's structure and ground state.", "The gap in r²SCAN is typically 20 to 30% too narrow, by our tests."], "caution": "The crystal's structure or ground state is in some doubt; see the notes after the results.", "structure": {"cell": {"a": 3.796}, "sites": [["Be", "4a", 0, 0, 0], ["O", "4c", 0.25, 0.25, 0.25]], "relaxed_in": "r²SCAN", "starting_structure": "a calculated one from the Alexandria database"}, "values": {"net_doping_per_cm3": [1e+18, 1e+19, 1e+20, 1e+21], "seebeck_coefficient_microvolt_per_K": {"300 K": [-496, -300, -125, -31], "600 K": [-586, -388, -199, -61], "900 K": [-638, -441, -247, -89]}, "seebeck_coefficient_with_scattering_by_density_of_states_microvolt_per_K": {"300 K": [-447, -254, -92, -19], "600 K": [-539, -342, -158, -39], "900 K": [-592, -394, -204, -59]}, "conductivity_over_relaxation_time_1e18_per_ohm_m_s": {"300 K": [0.059, 0.59, 5.9, 56], "600 K": [0.058, 0.58, 5.8, 56], "900 K": [0.058, 0.58, 5.8, 55]}, "fermi_level_above_the_conduction_band_bottom_eV": {"300 K": [-0.08, -0.02, 0.07, 0.35], "600 K": [-0.22, -0.1, 0.04, 0.34], "900 K": [-0.38, -0.2, 0.0, 0.33]}, "conductivity_mass_in_electron_masses": {"300 K": [0.48, 0.48, 0.48, 0.5], "600 K": [0.48, 0.48, 0.48, 0.51], "900 K": [0.49, 0.49, 0.49, 0.51]}, "seebeck_mass_in_electron_masses": {"300 K": [1.0, 1.0, 1.0, 1.0], "600 K": [1.0, 1.0, 1.0, 1.0], "900 K": [1.0, 1.0, 1.0, 1.0]}, "highest_power_factor_over_relaxation_time_1e10_W_per_m_K2_s": {"300 K": 9.2, "600 K": 26, "900 K": 47}, "doping_at_that_power_factor_per_cm3": {"300 K": 9e+19, "600 K": 3e+20, "900 K": 5e+20}, "seebeck_coefficient_at_that_power_factor_microvolt_per_K": {"300 K": -130, "600 K": -130, "900 K": -131}, "gap_of_these_bands_eV": 7.77}, "ground_state": {"method": "r²SCAN", "program": "dft", "energy_above_hull_meV_per_atom": 7, "magnetic_order": "none"}, "notes_on_the_results": {"notes": ["The bands have a gap of 7.77 eV, against a gap of 7.79 eV without spin–orbit coupling.", "Within 0.3 eV of their bottom, the conduction bands have minima at X (3 valleys). Valleys with a barrier of under 15 meV between them count as one.", "The remaining notes are on the crystal's structure and ground state.", "The crystal lies 7 meV per atom above another structure of this formula, a measured one (COD 9008861) in space group P6_3mc."]}, "run_times": {"this_property": ["r²SCAN+SOC single point with band energies, 3 runs (2 atoms, 9×9×9 k-mesh): from 4 s (bands at 39 k-points) to 5 s (bands at 101 k-points) on 4 vCPUs (AMD EPYC), summing to 14 s.", "BoltzTraP2, band interpolation and Boltzmann transport (2 atoms, 8 bands, 208 irreducible k-points): 30 s on 4 vCPUs (AMD EPYC).", "BoltzTraP2, band interpolation and search for valleys (2 atoms, 8 bands, 208 irreducible k-points): 19 s on 4 vCPUs (AMD EPYC).", "Together these used 4.2 vCPU-minutes."]}}